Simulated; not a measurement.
{"formula": "Tl2FeSnF6", "space_group": "Pmmn", "property": "altermagnetism and spin splitting", "method": {"name": "r²SCAN+U (U = 2.5 eV on Fe)", "program": "dft", "known_error": "Its classing of a given order agreed with a second analysis for all 137 antiferromagnets in our tests, so it is as sure as the calculated order and structure."}, "notes": ["These values belong to the calculated collinear order, which may well not be the real one, and another order would have others.", "The values leave out spin–orbit coupling.", "The remaining notes are on the crystal's structure and ground state.", "In our tests on five chlorides and bromides, the gap in r²SCAN with a U was up to 1.5 eV too narrow. We have tested no fluoride, whose gap may be several eV too narrow.", "With spin–orbit coupling a gap in r²SCAN+U is usually too narrow, so it needn't be nearer the real one than the gap without.", "r²SCAN+U can choose the wrong magnetic order, or give one to a crystal that really has none."], "caution": "The crystal's structure or ground state is in some doubt; see the notes after the results.", "structure": {"origin_choice": 2, "cell": {"a": 6.039, "b": 8.486, "c": 7.052}, "sites": [["Tl", "4e", 0.25, 0.5231, 0.2639], ["Fe", "2a", 0.25, 0.25, 0.8148], ["Sn", "2b", 0.25, 0.75, 0.7689], ["F", "4e", 0.25, 0.0032, 0.8535], ["F", "4f", -0.008, 0.25, 0.0185], ["F", "4f", 0.0075, 0.25, 0.6206]], "relaxed_in": "r²SCAN+U (U = 2.5 eV on Fe)", "starting_structure": "a calculated one from the Alexandria database"}, "values": {"is_altermagnet": false, "largest_spin_moment_within_a_sphere_μB": 3.44}, "ground_state": {"method": "r²SCAN+U", "program": "dft", "energy_above_hull_meV_per_atom": 62, "magnetic_order": "antiferromagnetic"}, "notes_on_the_results": {"notes": ["In the calculated order, spins are opposed in half of the Fe–Fe pairs at 5.83 Å and in none at 6.04 Å. The real crystal's pattern can be another.", "It isn't an altermagnet, since a translation takes one spin's atoms to the other's, which makes the two spins' bands the same at every k-point. None of the orders that were searched is one.", "The remaining notes are on the crystal's structure and ground state.", "The crystal's relaxation moved far from the starting structure.", "The ground state's band edges weren't searched for again with spin–orbit coupling, so its gap with that may be too wide."]}}